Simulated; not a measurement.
{"formula": "MgSiO3", "space_group": "P2_1/c", "property": "phonon spectrum", "method": {"name": "harmonic phonons by finite displacements in r²SCAN", "program": "The DFT code for the forces and phonopy 4.13 for the interpolation, with our own scripts for the force constants and sums", "known_error": "In our tests of r²SCAN on insulators without moments, the highest optical frequency at Γ, without any longitudinal shift, was typically 1.3% from the measured one (91 crystals) and the entropy at 298 K 1.2% (62), with nine in ten within about 6 and 4%, but one soft polar mode was 30% too low."}, "notes": ["The force constants are from frozen waves at 12 distinct wavevectors, on a superlattice that is at least 17 Å across.", "The LO–TO splitting is from Born charges and ε∞ found by perturbation theory with r²SCAN.", "The optical frequencies at Γ are without the shift of the longitudinal modes.", "The sums over the modes are given whether or not the crystal survives to each temperature, and leave out anharmonicity and thermal expansion.", "An instability between the calculated wavevectors could be missed, as could a weak one to a uniform strain.", "The Debye temperature is that of a Debye spectrum with the same mean frequency, and can lie far from the usual one, which rests on the sound waves.", "The dispersion's lines are in the reciprocal axes of the conventional cell, and run from Γ up to the wave that doubles the primitive cell. A point with * is interpolated, which is least sure for the lowest branches, and can make a real mode imaginary. At ζ = 0 the longitudinal modes have their shift for that direction. Only the lowest and the highest modes are listed, and … stands for the rest.", "Wavevectors q are in the reciprocal axes of the conventional cell.", "The remaining notes are on the crystal's structure and ground state.", "The gap in r²SCAN is typically 20 to 30% too narrow, by our tests."], "structure": {"cell": {"a": 9.375, "b": 8.81, "c": 5.166, "beta": 103.28}, "sites": [["Mg", "4e", 0.2441, 0.0127, 0.4573], ["Mg", "4e", 0.2489, 0.6536, 0.4652], ["Si", "4e", 0.0536, 0.1629, 0.825], ["Si", "4e", 0.4567, 0.159, 0.2527], ["O", "4e", 0.1057, 0.193, 0.1543], ["O", "4e", 0.1239, 0.6604, 0.7474], ["O", "4e", 0.1344, 0.0176, 0.7447], ["O", "4e", 0.3665, 0.6604, 0.1797], ["O", "4e", 0.3769, 0.5009, 0.6979], ["O", "4e", 0.3938, 0.2185, 0.5115]], "relaxed_in": "r²SCAN", "starting_structure": "a measured one from the Crystallography Open Database"}, "values": {"has_imaginary_modes": false, "highest_frequency_cm-1": 1155, "optical_frequencies_at_gamma_cm-1": [122, 123, 145, 154, 158, 158, 166, 191, 196, 199, 200, 200, 205, 210, 219, 221, 226, 235, 236, 240, 244, 245, 249, 262, 280, 280, 280, 292, 295, 298, 303, 304, 306, 321, 327, 327, 327, 341, 341, 344, 346, 347, 351, 353, 356, 363, 374, 376, 376, 390, 398, 399, 409, 417, 419, 422, 422, 424, 434, 435, 438, 453, 455, 458, 461, 467, 471, 479, 484, 484, 491, 507, 510, 514, 522, 527, 534, 536, 539, 546, 555, 557, 566, 582, 594, 645, 664, 679, 686, 725, 738, 742, 756, 848, 849, 889, 893, 902, 916, 917, 928, 929, 931, 935, 936, 1007, 1008, 1011, 1021, 1023, 1033, 1044, 1047, 1053, 1062, 1072, 1151], "highest_longitudinal_frequency_at_gamma_cm-1": 1155, "frequencies_at_zone_boundary_cm-1": {"q = (0, 1/2, 0)": [84, 84, 99, 99, 132, 132, 148, 148, 163, 163, 188, 188, 195, 195, 205, 205, 209, 209, 221, 221, 236, 236, 240, 240, 255, 255, 270, 270, 273, 273, 287, 287, 310, 310, 317, 317, 329, 329, 333, 333, 337, 337, 343, 343, 345, 345, 368, 368, 370, 370, 382, 382, 392, 392, 398, 398, 415, 415, 419, 419, 430, 430, 435, 435, 452, 452, 470, 470, 474, 474, 481, 481, 493, 493, 507, 507, 530, 530, 539, 539, 544, 544, 550, 550, 571, 571, 585, 585, 651, 651, 680, 680, 738, 738, 751, 751, 848, 848, 900, 900, 909, 909, 928, 928, 931, 931, 936, 936, 1007, 1007, 1025, 1025, 1036, 1036, 1046, 1046, 1050, 1050, 1146, 1146], "q = (1/2, 0, 0)": [85, 86, 87, 88, 135, 136, 149, 158, 162, 165, 173, 173, 187, 188, 199, 207, 208, 210, 215, 231, 235, 236, 242, 245, 246, 262, 267, 274, 287, 290, 300, 302, 307, 307, 308, 312, 316, 316, 316, 322, 333, 333, 334, 350, 351, 353, 358, 363, 377, 392, 393, 396, 400, 401, 403, 407, 408, 409, 414, 426, 429, 442, 444, 447, 450, 450, 462, 463, 471, 476, 480, 483, 485, 494, 500, 500, 518, 524, 532, 534, 534, 539, 539, 557, 566, 571, 582, 596, 655, 657, 682, 691, 727, 733, 751, 752, 848, 849, 891, 900, 903, 911, 913, 923, 929, 931, 959, 974, 1003, 1009, 1018, 1021, 1031, 1033, 1040, 1043, 1066, 1069, 1130, 1149], "q = (1/2, 1/2, 0)": [104, 104, 118, 118, 124, 124, 127, 127, 164, 164, 183, 183, 197, 197, 204, 204, 224, 224, 230, 230, 235, 235, 245, 245, 248, 248, 259, 259, 276, 276, 281, 281, 304, 304, 313, 313, 322, 322, 334, 334, 346, 346, 348, 348, 360, 360, 362, 362, 368, 368, 380, 380, 390, 390, 392, 392, 419, 419, 422, 422, 434, 434, 442, 442, 455, 455, 458, 458, 475, 475, 486, 486, 494, 494, 496, 496, 530, 530, 532, 532, 539, 539, 552, 552, 570, 570, 593, 593, 646, 646, 682, 682, 738, 738, 749, 749, 848, 848, 899, 899, 912, 912, 913, 913, 931, 931, 966, 966, 994, 994, 1025, 1025, 1033, 1033, 1046, 1046, 1064, 1064, 1140, 1140], "q = (1/2, 0, 1/2)": [134, 134, 141, 141, 167, 167, 179, 179, 185, 185, 200, 200, 202, 202, 209, 209, 220, 220, 240, 240, 247, 247, 255, 255, 262, 262, 268, 268, 289, 289, 291, 291, 295, 295, 301, 301, 316, 316, 319, 319, 327, 327, 339, 339, 345, 345, 350, 350, 360, 360, 371, 371, 378, 378, 403, 403, 407, 407, 411, 411, 428, 428, 436, 436, 452, 452, 456, 456, 467, 467, 477, 477, 484, 484, 494, 494, 519, 519, 536, 536, 555, 555, 567, 567, 579, 579, 600, 600, 670, 670, 692, 692, 708, 708, 724, 724, 885, 885, 890, 890, 927, 927, 938, 938, 951, 951, 957, 957, 1002, 1002, 1023, 1023, 1037, 1037, 1050, 1050, 1072, 1072, 1084, 1084], "q = (0, 1/2, 1/2)": [138, 138, 143, 143, 164, 164, 177, 177, 187, 187, 198, 198, 204, 204, 217, 217, 228, 228, 234, 234, 242, 242, 246, 246, 259, 259, 269, 269, 293, 293, 298, 298, 299, 299, 306, 306, 310, 310, 312, 312, 332, 332, 337, 337, 348, 348, 360, 360, 364, 364, 376, 376, 384, 384, 390, 390, 398, 398, 413, 413, 426, 426, 433, 433, 447, 447, 448, 448, 465, 465, 472, 472, 493, 493, 503, 503, 524, 524, 528, 528, 560, 560, 562, 562, 584, 584, 586, 586, 686, 686, 688, 688, 714, 714, 714, 714, 885, 885, 890, 890, 932, 932, 933, 933, 955, 955, 960, 960, 1006, 1006, 1010, 1010, 1042, 1042, 1043, 1043, 1077, 1077, 1084, 1084], "q = (1/2, 1/2, 1/2)": [140, 140, 148, 148, 162, 162, 172, 172, 181, 181, 186, 186, 197, 197, 212, 212, 227, 227, 240, 240, 250, 250, 255, 255, 262, 262, 278, 278, 293, 293, 298, 298, 299, 299, 311, 311, 314, 314, 318, 318, 331, 331, 336, 336, 342, 342, 344, 344, 363, 363, 370, 370, 382, 382, 387, 387, 404, 404, 407, 407, 434, 434, 435, 435, 455, 455, 459, 459, 459, 459, 469, 469, 489, 489, 497, 497, 524, 524, 534, 534, 557, 557, 568, 568, 578, 578, 588, 588, 681, 681, 690, 690, 715, 715, 715, 715, 886, 886, 889, 889, 930, 930, 935, 935, 952, 952, 953, 953, 1009, 1009, 1012, 1012, 1046, 1046, 1048, 1048, 1074, 1074, 1081, 1081], "q = (0, 0, 1/2)": [141, 141, 150, 150, 162, 162, 171, 171, 190, 190, 201, 201, 208, 208, 213, 213, 225, 225, 233, 233, 240, 240, 258, 258, 263, 263, 266, 266, 277, 277, 290, 290, 295, 295, 304, 304, 312, 312, 317, 317, 331, 331, 338, 338, 345, 345, 357, 357, 370, 370, 376, 376, 381, 381, 391, 391, 400, 400, 412, 412, 434, 434, 440, 440, 444, 444, 450, 450, 459, 459, 473, 473, 489, 489, 507, 507, 519, 519, 532, 532, 552, 552, 568, 568, 574, 574, 605, 605, 671, 671, 690, 690, 715, 715, 720, 720, 885, 885, 891, 891, 931, 931, 938, 938, 952, 952, 965, 965, 999, 999, 1023, 1023, 1031, 1031, 1052, 1052, 1058, 1058, 1094, 1094]}, "dispersion_cm-1": {"(ζ, 0, 0)": {"ζ = 0": [0, 0, 0, 122, 123, 145, 154, 158, 158, 166, 191, 196, 199, 200, 201, 205, 210, "…", 1047, 1062, 1072, 1123, 1154], "ζ = 1/4*": [45, 46, 78, 112, 124, 132, 145, 161, 165, 173, 180, 182, 193, 198, 201, "…", 1044, 1063, 1071, 1127, 1151], "ζ = 1/2": [85, 86, 87, 88, 135, 136, 149, 159, 162, 165, 173, 173, 187, 188, 199, "…", 1043, 1066, 1069, 1130, 1149]}, "(0, ζ, 0)": {"ζ = 0": [0, 0, 0, 122, 123, 145, 154, 158, 158, 166, 191, 196, 199, 200, 200, 205, 210, 219, "…", 1047, 1053, 1062, 1143, 1151], "ζ = 1/4*": [44, 51, 70, 112, 127, 143, 151, 159, 162, 166, 179, 188, 197, 200, 202, "…", 1046, 1052, 1058, 1144, 1150], "ζ = 1/2": [84, 84, 99, 99, 132, 132, 148, 148, 163, 163, 188, 188, 195, 195, 205, 205, 209, 209, 221, 221, 236, 236, 240, 240, 255, 255, 270, 270, 273, 273, "…", 1025, 1025, 1036, 1036, 1046, 1046, 1050, 1050, 1146, 1146]}, "(0, 0, ζ)": {"ζ = 0": [0, 0, 0, 122, 123, 145, 155, 158, 158, 166, 191, 196, 199, 200, 200, 205, 210, "…", 1047, 1056, 1062, 1072, 1155], "ζ = 1/4": [80, 83, 128, 131, 167, 168, 170, 173, 189, 190, 195, 196, 202, 205, 210, "…", 1050, 1058, 1062, 1068, 1135], "ζ = 1/2": [141, 141, 150, 150, 162, 162, 171, 171, 190, 190, 201, 201, 208, 208, 213, 213, 225, 225, 233, 233, 240, 240, 258, 258, 263, 263, 266, 266, 277, 277, "…", 1023, 1023, 1031, 1031, 1052, 1052, 1058, 1058, 1094, 1094]}}, "density_of_states": {"bin_width_cm-1": 100, "percent_of_modes": [1, 10, 17, 18, 16, 11, 4, 3, 3, 7, 9, 1]}, "mean_frequency_cm-1": 500, "mean_frequency_by_element_cm-1": {"Mg": 327, "Si": 592, "O": 527}, "debye_temperature_of_the_mean_frequency_K": 959, "widest_gap_cm-1": 92, "branch_groups": [{"branches": 88, "range_cm-1": [0, 623], "kinetic_energy_percent": {"O": 58, "Mg": 27, "Si": 15}}, {"branches": 8, "range_cm-1": [644, 756], "kinetic_energy_percent": {"O": 50, "Si": 47}}, {"branches": 24, "range_cm-1": [848, 1155], "kinetic_energy_percent": {"O": 70, "Si": 30}}], "zero_point_energy_meV_per_atom": 93.0, "vibrational_free_energy_meV_per_atom": {"50 K": 93, "100 K": 92, "200 K": 88, "298 K": 77, "600 K": 14, "1000 K": -121}, "vibrational_entropy_J_per_K_mol_atoms": {"50 K": 0.3, "100 K": 2.0, "200 K": 7.4, "298 K": 13.0, "600 K": 26.3, "1000 K": 38.0}, "isochoric_heat_capacity_J_per_K_mol_atoms": {"50 K": 0.9, "100 K": 4.6, "200 K": 11.6, "298 K": 16.0, "600 K": 21.7, "1000 K": 23.6}, "isochoric_specific_heat_at_298_K_J_per_g_K": 0.797, "mean_on_site_force_constant_N_per_m": {"Mg": 177, "Si": 745, "O": 337}, "rms_displacement_along_one_axis_at_298_K_Å": {"Mg": 0.074, "Si": 0.059, "O": 0.074}, "rms_displacement_along_one_axis_at_0_K_Å": {"Mg": 0.05, "Si": 0.04, "O": 0.053}, "rms_displacement_by_axis_at_298_K_Å": {"Mg": {"a": 0.074, "b": 0.075, "c": 0.069}, "Si": {"a": 0.056, "b": 0.062, "c": 0.058}, "O": {"a": 0.071, "b": 0.077, "c": 0.071}}}, "measured": ["The measured standard entropy is 13.58 J/(K·mol of atoms), at 298 K (assessed by Robie and Hemingway, U.S. Geological Survey Bulletin 2131, 1995).", "A measured entropy includes any share of the spins and of the conduction electrons, and what expansion adds, which a value at a fixed volume leaves out.", "Measured on MgSiO3 (enstatite, Pbca): Debye temperature 731 K (from elastic constants, from room-temperature mean sound velocity).", "Measured on MgSiO3 (enstatite, Pbca): Debye temperature 719 K.", "Measured: heat capacity 81.927 J/(mol K) (clinoenstatite, 298.15 K).", "Measured: heat capacity 19.56 cal/(mol K) (clinoenstatite, 298 K).", "Measured: heat capacity 16.4 J/(K·mol of atoms) (clinoenstatite, 298 K).", "Measured on MgSiO3 (R-3): highest zone-centre phonon 802 cm⁻¹ (powder, 293 K, Raman spectroscopy).", "Measured: standard entropy 67.8 J/(mol K) (clinoenstatite, 298.15 K, calorimetry).", "Measured: standard entropy 67.768 J/(mol K) (clinoenstatite, 298.15 K).", "Measured: standard entropy 67.8 J/(mol K), or 13.6 J/(K·mol of atoms) (clinoenstatite, 298.15 K, calorimetry)."], "ground_state": {"method": "r²SCAN", "program": "dft", "energy_above_hull_meV_per_atom": 0, "magnetic_order": "none"}, "notes_on_the_results": {"notes": ["The zone's boundary is listed only where a wave doubles the cell. The softest mode there has 48% of its kinetic energy on O, 29% on Si and 23% on Mg."]}, "run_times": {"this_property": ["r²SCAN single point, 393 runs: from 9 s (40 atoms, 32 k-points) to 97 s (160 atoms, 8 k-points) on 16 vCPUs, summing to 3.5 h.", "r²SCAN DFPT permittivity and Born charges with their ground state (40 atoms, 24 k-points, further k-points of its own for the field's response): 18 s on 16 vCPUs (AMD EPYC).", "phonopy, phonon spectrum and thermal properties from given force constants (40 atoms): 14 s on 4 vCPUs (AMD EPYC).", "phonopy, phonon density of states from given force constants (40 atoms): 4 s on 4 vCPUs (AMD EPYC).", "phonopy, phonon dispersion from given force constants (40 atoms): 3 s on 4 vCPUs (AMD EPYC).", "Together these used 57 vCPU-hours."]}}